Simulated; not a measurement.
{"formula": "YTiN2", "space_group": "R-3m", "property": "optical response and colour of a metal", "method": {"name": "r²SCAN", "program": "dft", "known_error": "In our tests on 21 metals, its reflectance near 633 nm missed the measured one by 4 percentage points in the median, but by 19 to 28 in copper, TiN and AuAl₂, and in an earlier test by 38 in VN."}, "notes": ["The spectrum is that of independent particles, without local fields or spin–orbit coupling. The free electrons' damping isn't calculated, but taken as 0.1 eV. The transitions between bands are smeared by 0.1 eV, and their lifetimes, which would smooth peaks and dips, are left out.", "A reflectance is a flat surface's at normal incidence, and the colour is that of its mirror reflection in daylight. They and ε are means over polarisations. The film is free-standing and has that mean ε, and the sunlight is AM1.5G. The sphere is far smaller than the wavelength, and a value for a range is a mean over photon energy. The dip is the lowest clear local minimum from 390 to 750 nm, and its place is only rough.", "The lowest plasmon is taken as the first energy at which ε₁ rises through zero with an ε₂ under 2, or under 5 if that zero is sharp. The strongest peak of energy loss can lie far higher. Over 8 eV ε₁ often grazes zero, so the plasmon can be many eV wide, and another zero could have counted. Its energy hasn't been tested against measurement."], "values": {"unscreened_plasma_energy_of_free_electrons_eV": 5.32, "least_unscreened_plasma_energy_over_polarisations_eV": 5.14, "polarisation_of_plasmon_and_onset": "none, as they are those of the mean ε", "lowest_plasmon_eV": 14.07, "interband_onset_eV": null, "reflectance_percent": {"450 nm": 20, "550 nm": 19, "633 nm": 24, "650 nm": 30}, "permittivity_at_633_nm": {"ε1": -0.08, "ε2": 2.8}, "dip_in_reflectance": {"wavelength_nm": 600, "reflectance_percent": 15}, "interband_ε2": {"0.5 eV": 20, "0.75 eV": 13, "1 eV": 6.1, "1.25 eV": 4.4, "1.5 eV": 3.5, "2 eV": 2.4, "3 eV": 3.9, "5 eV": 7.4}, "plasmonic_quality_−ε1/ε2_at_633_nm": 0.03, "colour_CIELAB": {"L*": 50, "a*": 3, "b*": -3, "C*": 4}, "sunlight_absorbed_by_an_opaque_piece_percent": 49, "daylight_through_a_10_nm_film_percent": 70, "width_of_hyperbolic_range_eV": 0.0, "absorption_of_a_small_sphere_in_water_um2_per_um3": {"400 to 700 nm": 20, "700 to 1350 nm": 19}, "mean_interband_ε2_from_800_to_2500_nm": 8.5}, "structure": {"cell": {"a": 3.196, "c": 15.905}, "sites": [["Y", "3a", 0, 0, 0], ["Ti", "3b", 0, 0, 0.5], ["N", "6c", 0, 0, 0.2393]], "relaxed_in": "r²SCAN", "starting_structure": "a calculated one from the Alexandria database"}, "ground_state": {"method": "r²SCAN", "program": "dft", "energy_above_hull_meV_per_atom": 120, "magnetic_order": "none"}, "notes_on_the_results": {"notes": ["The free electrons' plasma energy is 5.32 eV (5.1 across c and 5.7 along c). The mean ε₁ first rises through zero at 1.97 eV, but with an ε₂ of 2.8 that is too damped to count as a plasmon. With such a loss a zero counts only if its width is under a fifth of its energy, and this one's width is 0.43 eV. The lowest zero that is sharp, or has little loss, is the plasmon at 14.07 eV.", "Up to 8 eV, the mean ε₂ of the transitions between bands has local peaks of 20 at 0.5 eV and 9.3 at 6.4 eV. It is already over 1 at 0.3 eV, the lowest energy that is looked at, so no onset is given. A clear window, in which it stays under 1 just above the plasmon, is looked for only where the plasmon lies under 5 eV.", "At 633 nm, by axis, ε is 0.14 + 2.7i across c and −0.54 + 3.0i along c. Depending on the polarisation, it reflects 22% across c and 29% along c, a contrast of 7 points.", "Between 0.5 and 5 eV, a small sphere of it in water absorbs with its most prominent peak at 1.71 eV, where its cross-section for each volume is 48 μm² per μm³ and ε is −2.7 + 3.5i for the polarisation that absorbs most. The sphere's plasmon needs ε₁ near −3.5 and a small ε₂.", "From 7.09 eV to 7.71 eV, ε₁ is negative for one polarisation and positive for another. But to count as hyperbolic it has to be larger in size than ε₂ in both, and no such range is 0.05 eV wide. Within that stretch it comes nearest at 7.28 eV, where ε is −0.94 + 9.3i across c and 0.64 + 6.6i along c."]}, "run_times": {"this_property": ["r²SCAN single point with independent-particle optics (4 atoms, 1,372 k-points, 43 bands, k·p interpolation between the k-points): 22 s on 4 vCPUs (AMD EPYC)."]}}